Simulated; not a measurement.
{"formula": "Y4Zn5Ge6", "space_group": "Cmc2_1", "property": "relaxed structure and formation energy", "method": {"name": "r²SCAN", "program": "dft", "known_error": "On alloys and other crystals with few anions or none in our tests, it missed measured formation enthalpies by 0.05 eV per atom and volumes by 1.5% on average. Its competing phases and elements may have used one too. Put on one zero, their energies agreed within 0.13 meV per atom in nine of ten, but about one magnetic run in fifty ended in another state."}, "notes": ["A learned potential took the relaxation's first steps, and DFT finished it. No distortion of lower symmetry was looked for, except any that an order of spins or orbitals brings, so the crystal may be unstable against one.", "The hull is built from a list of measured and predicted phases of these elements, in the same method. Most of those were relaxed by a learned potential and then loosely by DFT, which in a few left the potential's cell as it was.", "In our tests the cohesive energies of 22 transition metals missed by 0.4 eV per atom on average, and a compound carries its elements' errors in proportion.", "A label such as Y1 counts that element's sites, in the structure's order.", "The formation energy is relative to hcp Y (ferromagnetic in r²SCAN, unlike the real metal; the moments lower it by about 40 meV per atom), hcp Zn and diamond Ge.", "Our list of phases has no other structure of this formula, so none was compared."], "caution": "Some of these results are doubtful; see the notes after them.", "structure": {"cell": {"a": 4.215, "b": 18.499, "c": 15.298}, "sites": [["Y", "4a", 0, 0.0173, 0], ["Y", "4a", 0, 0.0318, 0.2618], ["Y", "4a", 0, 0.1693, 0.8037], ["Y", "4a", 0, 0.1762, 0.4448], ["Zn", "4a", 0, 0.1509, 0.1267], ["Zn", "4a", 0, 0.2996, 0.1249], ["Zn", "4a", 0, 0.3456, 0.7715], ["Zn", "4a", 0, 0.3506, 0.4808], ["Zn", "4a", 0, 0.4339, 0.1832], ["Ge", "4a", 0, 0.114, 0.6181], ["Ge", "4a", 0, 0.2213, 0.9879], ["Ge", "4a", 0, 0.2258, 0.2636], ["Ge", "4a", 0, 0.4315, 0.9036], ["Ge", "4a", 0, 0.4331, 0.6287], ["Ge", "4a", 0, 0.4398, 0.3535]], "relaxed_in": "r²SCAN", "before_relaxation": {"source": "a calculated one from the Materials Project", "space_group": "Cmc2_1", "cell": {"a": 4.243, "b": 18.724, "c": 15.349}, "sites": [["Y", "4a", 0, 0.0183, 0], ["Y", "4a", 0, 0.0329, 0.2633], ["Y", "4a", 0, 0.1678, 0.8037], ["Y", "4a", 0, 0.1752, 0.4451], ["Zn", "4a", 0, 0.1517, 0.1271], ["Zn", "4a", 0, 0.3005, 0.1246], ["Zn", "4a", 0, 0.3448, 0.7733], ["Zn", "4a", 0, 0.3501, 0.4811], ["Zn", "4a", 0, 0.4344, 0.1842], ["Ge", "4a", 0, 0.1134, 0.6176], ["Ge", "4a", 0, 0.2225, 0.9865], ["Ge", "4a", 0, 0.2277, 0.2649], ["Ge", "4a", 0, 0.4308, 0.9065], ["Ge", "4a", 0, 0.4325, 0.6295], ["Ge", "4a", 0, 0.4401, 0.3545]]}}, "values": {"formation_energy_eV_per_atom": -0.639, "energy_above_hull_meV_per_atom": 0, "cohesive_energy_eV_per_atom": 3.78, "band_gap_eV": 0.0, "states_at_fermi_level_per_eV_per_atom": 0.08, "unenhanced_sommerfeld_coefficient_mJ_per_K2_per_mol_of_atoms": 0.19, "density_g_per_cm3": 6.23, "volume_Å3_per_atom": 19.88, "magnetic_order": "none", "dimensions_of_bonding": 3, "is_polar": true, "nearest_neighbours_Å": {"Zn–Ge": 2.49, "Ge–Ge": 2.5, "Y–Ge": 2.89}, "neighbours": {"Y1": "7 Ge (2 at 3.02, 3 at 3.03 and 2 at 3.18 Å), 3 Zn (1 at 3.14 and 2 at 3.24 Å) and 2 Y at 3.68 and 3.76 Å [1 more Ge at 3.78 Å]", "Y2": "7 Ge (6 at 3.00 to 3.10 and 1 at 3.48 Å) and 5 Zn (1 at 3.02, 2 at 3.03 and 2 at 3.10 Å) [1 more Ge at 3.59 Å]", "Y3": "6 Ge (2 at 2.93, 1 at 2.98 and 3 at 3.02 Å) and 7 Zn at 3.30 to 3.50 Å", "Y4": "6 Ge at 2.89 to 2.97 Å, 5 Zn (1 at 3.27, 2 at 3.41 and 2 at 3.50 Å) and 1 Y at 3.68 Å", "Zn1": "4 Ge (1 at 2.49, 1 at 2.51 and 2 at 2.62 Å), 5 Zn (1 at 2.75, 2 at 3.06 and 2 at 3.07 Å) and 2 Y at 3.02 and 3.14 Å", "Zn2": "4 Ge (1 at 2.52, 1 at 2.55 and 2 at 2.65 Å) and 2 Zn at 2.64 and 2.75 Å", "Zn3 and Zn4": "4 Ge at 2.49 to 2.73 Å, 2 Zn at 3.06 to 3.07 Å and 5 Y at 3.10 to 3.45 Å", "Zn5": "4 Ge (2 at 2.49, 1 at 2.60 and 1 at 2.61 Å), 1 Zn at 2.64 Å and 4 Y (2 at 3.03 and 2 at 3.39 Å)", "Ge1": "4 Zn (2 at 2.49 and 2 at 2.65 Å) and 4 Y (3 at 2.89 to 3.03 and 1 at 3.48 Å)", "Ge2 and Ge3": "4 Zn at 2.49 to 2.55 Å and 3 Y at 2.91 to 2.98 Å", "Ge4": "1 Ge at 2.50 Å, 1 Zn at 2.57 Å (Ge–Ge–Zn 110°) and 6 Y (2 at 2.97, 2 at 3.02 and 2 at 3.10 Å)", "Ge5": "5 Zn at 2.60 to 2.73 Å and 4 Y (2 at 3.00 and 2 at 3.03 Å)", "Ge6": "1 Ge at 2.50 Å, 2 Zn at 2.55 and 2.61 Å and 6 Y (2 at 3.02, 2 at 3.05 and 2 at 3.18 Å)"}, "lowest_mixture_of_other_formulas": [{"formula": "YZnGe", "space_group": "P6_3/mmc", "share_of_atoms": 0.773, "formation_energy_eV_per_atom": -0.776, "structure_is_from": "the Materials Project"}, {"formula": "Ge", "share_of_atoms": 0.142}, {"formula": "Y2Zn17", "space_group": "R-3m", "share_of_atoms": 0.084, "formation_energy_eV_per_atom": -0.283, "structure_is_from": "the Materials Project"}], "energy_above_that_mixture_meV_per_atom": -16}, "notes_on_the_results": {"notes": ["The states at the Fermi level are averaged over about 0.1 eV. Its bands overlap so little that this average may be what gives it most of them, so they and the Sommerfeld coefficient are only rough.", "The relaxed crystal is itself among the listed phases, one from the Materials Project, and the Materials Project or the COD lists a sample in its space group.", "No lower state came from starting with parallel spins.", "It has no gap, as the valence and conduction bands overlap, by at least 0.11 eV.", "Its bands, in r²SCAN, touch or overlap only slightly, and that functional can close a real gap."]}, "run_times": {"relaxation_and_ground_state": ["The learned potential PET-MAD, first guess at the structure, which DFT may not use (30 atoms): 21 s on 4 vCPUs (AMD EPYC).", "r²SCAN single point (30 atoms, 20 k-points, spin-polarised): 79 s on 4 vCPUs (AMD EPYC).", "r²SCAN single point, 4 runs (30 atoms): from 25 s (80 k-points, light settings) to 71 s (160 k-points) on 16 vCPUs (AMD EPYC), summing to 3.1 min.", "r²SCAN relaxation, 2 runs (30 atoms): 40 s (40 k-points, 5 steps) and 44 s (80 k-points, 4 steps) on 16 vCPUs (AMD EPYC).", "r²SCAN single point with band energies, 3 runs (30 atoms, 96 k-points): from 41 s (bands at 22 k-points) to 86 s (bands at 98 k-points) on 16 vCPUs (AMD EPYC), summing to 2.9 min.", "Together these used 2.1 vCPU-hours."]}}